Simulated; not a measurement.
{"formula": "BaCu2SnS4", "space_group": "P3_121", "property": "Seebeck coefficient against doping and temperature", "of": {"carriers": "electrons"}, "method": {"name": "Boltzmann equation at a constant relaxation time, on HSE06's bands with spin–orbit coupling, as our own script fitted them to its levels and r²SCAN's", "program": "The DFT code and BoltzTraP2 26.3.1", "known_error": "In our tests on 16 doped crystals with gaps under 1 eV in r²SCAN, it missed 66 measured coefficients by 20 μV/K in the median, and nine in ten by under 70. Our checks add no k-points between the lines that a note describes, so a value can occasionally be off by several times what they show, above all where many bands cross near an edge, as in a supercell."}, "notes": ["Each mass is that of one parabolic band with as many electrons and the same conductivity or Seebeck coefficient.", "The values without an axis are for grains of all orientations side by side.", "While one sign of carrier conducts, the coefficient depends on how the relaxation time changes with energy, and not on its length. The second set of values has scattering in proportion to the density of states, which in doped crystals missed measurements by more, nearly always falling short, and sometimes had the wrong sign.", "The highest power factor is sought among the dopings of 10¹⁷ to 10²¹ per cm³ that give the coefficient the carriers' own sign, and leave the Fermi level within 0.5 eV of the gap.", "Doping only moves the Fermi level in the static crystal's bands, which is crude at 10²¹ per cm³. Phonon drag and polarons are left out, and whether the crystal can be so doped or so heated isn't calculated.", "The remaining notes are on the crystal's structure and ground state.", "r²SCAN puts Cu's and Ag's filled d levels too high, so such a compound's gap is typically 0.6 to 1.1 eV too narrow, and can close."], "caution": "Some of these results are doubtful; see the notes after them.", "structure": {"cell": {"a": 6.389, "c": 15.718}, "sites": [["Ba", "3a", 0.4261, 0, "1/3"], ["Cu", "6c", 0.0635, 0.4321, 0.4214], ["Sn", "3b", 0.2945, 0, "5/6"], ["S", "6c", 0.0601, 0.5582, 0.0469], ["S", "6c", 0.1124, 0.7653, 0.502]], "relaxed_in": "r²SCAN", "starting_structure": "a calculated one from the Materials Project"}, "values": {"net_doping_per_cm3": [1e+18, 1e+19, 1e+20, 1e+21], "seebeck_coefficient_microvolt_per_K": {"300 K": [-300, -126, -35, null], "600 K": [-392, -204, -69, null], "900 K": [-453, -260, -107, null]}, "seebeck_coefficient_with_scattering_by_density_of_states_microvolt_per_K": {"300 K": [-250, -84, -6, null], "600 K": [-334, -148, -17, null], "900 K": [-388, -195, -37, null]}, "seebeck_coefficient_by_axis_microvolt_per_K": {"a": {"300 K": [-299, -126, -34, null], "600 K": [-392, -203, -69, null], "900 K": [-452, -259, -106, null]}, "c": {"300 K": [-301, -127, -36, null], "600 K": [-394, -206, -70, null], "900 K": [-455, -263, -109, null]}}, "conductivity_over_relaxation_time_1e18_per_ohm_m_s": {"300 K": [0.12, 1.1, 8.1, null], "600 K": [0.11, 1.0, 7.6, null], "900 K": [0.092, 0.89, 6.5, null]}, "conductivity_over_relaxation_time_by_axis_1e18_per_ohm_m_s": {"a": {"300 K": [0.12, 1.2, 8.1, null], "600 K": [0.11, 1.0, 7.7, null], "900 K": [0.093, 0.9, 6.6, null]}, "c": {"300 K": [0.11, 1.1, 8.1, null], "600 K": [0.1, 1.0, 7.6, null], "900 K": [0.09, 0.87, 6.5, null]}}, "undoped_seebeck_coefficient_microvolt_per_K": {"900 K": -626}, "undoped_seebeck_coefficient_with_scattering_by_density_of_states_microvolt_per_K": {"900 K": -890}, "undoped_seebeck_coefficient_by_axis_microvolt_per_K": {"a": {"900 K": -558}, "c": {"900 K": -787}}, "undoped_conductivity_over_relaxation_time_1e18_per_ohm_m_s": {"900 K": 0.00024}, "undoped_conductivity_over_relaxation_time_by_axis_1e18_per_ohm_m_s": {"a": {"900 K": 0.00025}, "c": {"900 K": 0.00021}}, "undoped_carriers_of_each_sign_per_cm3": {"900 K": 2100000000000000.0}, "fermi_level_above_the_conduction_band_bottom_eV": {"300 K": [-0.02, 0.06, 0.29, null], "600 K": [-0.11, 0.03, 0.27, null], "900 K": [-0.22, -0.03, 0.23, null]}, "conductivity_mass_in_electron_masses": {"300 K": [0.23, 0.25, 0.35, null], "600 K": [0.26, 0.27, 0.37, null], "900 K": [0.31, 0.32, 0.43, null]}, "seebeck_mass_in_electron_masses": {"300 K": [0.22, 0.22, 0.25, null], "600 K": [0.23, 0.23, 0.26, null], "900 K": [0.24, 0.25, 0.28, null]}, "highest_power_factor_over_relaxation_time_1e10_W_per_m_K2_s": {"300 K": 1.8, "600 K": 4.7, "900 K": 8.0}, "doping_at_that_power_factor_per_cm3": {"300 K": 8e+18, "600 K": 2e+19, "900 K": 5e+19}, "seebeck_coefficient_at_that_power_factor_microvolt_per_K": {"300 K": -138, "600 K": -142, "900 K": -149}, "gap_of_these_bands_eV": 1.6}, "ground_state": {"method": "r²SCAN", "program": "dft", "energy_above_hull_meV_per_atom": 0, "magnetic_order": "none"}, "notes_on_the_results": {"notes": ["The bands are r²SCAN's, corrected by a fit to HSE06's own levels at 33 k-points. Near the edges the fit misses a point that is left out of it by about 3 meV, on average.", "The bands have a gap of 1.60 eV, against a gap of 0.74 eV in r²SCAN with spin–orbit coupling.", "The sums count the calculated bands' states within 1.2 eV of the band edges, with BoltzTraP2's limit on the Fermi function's argument (fd._FD_XMAX) set to 60. For the second set, our script finds the mean squared velocity at each energy in bins of 0.005 meV, on up to eight randomly shifted k-meshes.", "BoltzTraP2 interpolated the bands from 198 k-points that symmetry leaves distinct, and misses further points near the edges by about 1 meV. The crystal's lattice planes lie up to 15.7 Å apart, so each k-point near a band edge was put on a line of 16 across the zone, at right angles to those planes. As a check, the sums were repeated with lines of half as many, and with a Fourier series that is smoother from one line to the next, each time with other random shifts. That changes the given tables of Seebeck coefficients and conductivities by 3% or less, with a coefficient's size taken as at least 86 μV/K and at most 500.", "The undoped values hang on the gap, and the coefficient above all on the assumption that electrons and holes have the same relaxation time. At 900 K they hold only for a perfect crystal, since a real one's defects can outnumber so few carriers. At 300 and 600 K so few carriers cross the gap that they aren't given.", "A null Seebeck coefficient at one doping is where the Fermi level would lie over 0.5 eV beyond the gap, which wasn't calculated."]}, "run_times": {"this_property": ["r²SCAN+SOC single point with band energies, 7 runs (24 atoms, 50 k-points): from 31 s (bands at 3 k-points) to 88 s (bands at 37 k-points) on 16 vCPUs (AMD EPYC), summing to 5.9 min.", "Gaussian-process model of a hybrid's correction to the bands, 3 runs: 1 to 2 s each on 4 vCPUs (AMD EPYC), summing to 5 s.", "HSE06+SOC single point with band energies, 5 runs (24 atoms, 9 k-points, bands at 6 k-points, light settings): 4.5 to 5.0 min each on 32 vCPUs (AMD EPYC), summing to 24 min.", "r²SCAN+SOC single point with band energies, 3 runs (24 atoms, 50 k-points, bands at 51 k-points): 5.3 to 6.1 min each on 16 vCPUs (Intel Xeon), summing to 17 min.", "BoltzTraP2, band interpolation and Boltzmann transport, 3 runs (24 atoms, 28 bands): from 15 s (102 irreducible k-points) to 20 s (198 irreducible k-points) on 4 vCPUs (Intel Xeon), summing to 55 s.", "Together these used 19 vCPU-hours."]}}